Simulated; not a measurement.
{"reaction": "[Cu(H₂O)₆]²⁺ + H₂P₂O₇²⁻ ⇌ [Cu(H₂P₂O₇)(H₂O)₅] + H₂O", "what": "Binding of H₂P₂O₇²⁻, to give Cu(II) with 1 × pyrophosphate, at a net charge of 0", "ligand": {"name": "pyrophosphate", "as_a_neutral_molecule": "H₄P₂O₇", "SMILES_without_its_movable_protons,_and_with_its_donors_numbered": "[O-:1]P([O-:2])(=[O:3])OP([O-:4])([O-:5])=[O:6]"}, "about": "An equilibrium in water at 25 °C and infinite dilution, of the sort that decides what wet etches, cleans and polishes dissolve and keep in solution. A complex here has one central atom, and is given in its lowest form found, with whatever number of bound waters that has. Ions and ligands are crossed to fill series, so many of these species would really precipitate, polymerise or react further, or form too slowly to be seen, and none of that is considered.", "series": ["Binding of H₂P₂O₇²⁻, to give M(II) with 1 × pyrophosphate, at a net charge of 0", "Binding of L, with a charge of −2, to give Cu(II) with 1 × L, at a net charge of 0", "Binding of H₂P₂O₇²⁻, to give Cu(II) with n × pyrophosphate, at a net charge of +2 − 2n"], "method": {"solvent": "There are two models of the water, both inside a continuum. The fuller one gives each solute 12 explicit outer waters, beyond any that are bound to its centre. The other has no outer waters. The continuum has no hydrogen bonds, and hydrates small or highly charged ions too weakly, so without outer waters a reaction that neutralises charge is often too favourable by many powers of ten.", "structures": "The learned potential OrbMol-v2, with a cheap continuum and corrections from DFT, searched the number of bound waters, the donors, the protons' places, the shape and the conformation. The lowest forms were then relaxed in B3LYP-D4 by PySCF, in C-PCM water with SMD's radii, with def2-SVP on H to F, def2-TZVP on heavier atoms (less the main groups' f functions), and diffuse functions on N, chalcogens and halogens. They were ranked by their free energy in ωB97M-V, the main method, less 8 kJ/mol for each bound water, which is our estimate of its gain from outer waters. The lowest was given outer waters, as were any close second and any likely form with one or two more bound waters, which may last only among outer ones. The lowest of those was then taken, by that method and the potential's vibrations, or by DFT's own where those were in doubt. It's used in every method. The model with no outer waters uses the form from which that cluster was begun, which needn't be its own lowest. Except under its clusters, a species is described below as it is with no outer waters.", "outer_waters": "The learned potential searched about 250 arrangements of the outer waters on that form, and B3LYP-D4 relaxed the whole of the likeliest cluster in which the solute keeps its protons and ligands. Its vibrations are from one-sided differences of DFT's forces, less the potential's estimate of their anharmonic error. A solute X has the chemical potential of X(H₂O)₁₂, less that of (H₂O)₁₂ at a twelfth of the liquid's concentration. One minimum so stands for the liquid's many arrangements. Bound waters may come off as it relaxes, which leaves more than 12 outer ones, and those further ones are subtracted at water's own chemical potential. The solute's conformation isn't searched again among the waters, so it may keep an inner hydrogen bond that they would really open. A free ligand, or an ion with only water's ligands, usually has the mean of two or three independent searches. Any CCSD(T) value with outer waters is ωB97M-V's, plus what CCSD(T) changes in the reaction without them, in which each proton is for this counted as H₃O⁺ less H₂O. There is none if a species has another form among the waters.", "free_energies": "All methods share the terms for nuclear motion: a rigid rotor with B3LYP-D4's unscaled harmonic vibrations, from differences of its forces, with Grimme's free-rotor entropy for modes under about 100 cm⁻¹. Small imaginary wavenumbers, which waters' nearly free turns often give, count as real. The terms include the spin's multiplicity and the symmetry number, which for a complex and its clusters is that of its donors on the nearest ideal polyhedron, halved if it's chiral and its ligand isn't. A linear complex has the whole molecule's, if that is larger. Other forms, conformers and orbital degeneracy aren't counted. Solutes are at 1 mol/L, and water is the pure liquid.", "open_forms": "Where one of the free ligand's lowest forms was closed by a hydrogen bond from an acidic OH, its open conformers were searched too, and the lowest was also given outer waters, unless it lay far higher.", "energies": "Final energies are single points by PySCF, in the def2-TZVPD basis with density fitting, in SMD's continuum of water at 25 °C, with SMD18's radii for Br and I and at least 2 Å for each metal. Elements past Kr have def2's scalar-relativistic core potentials, and there is no other relativity, no spin–orbit coupling and no counterpoise correction. The second continuum is C-PCM, with 1.2 times the van der Waals radii (1.32 Å for H, and at least 2.4 Å for metals) and no surface tensions. The values in a vacuum are on the same structures. There most ions with two or more negative charges don't bind their last electrons, which only the basis holds in. Open shells are unrestricted. Several fillings of the centre's open shell were tried where its levels lie close.", "water": "With outer waters, a water molecule's chemical potential is the step from (H₂O)₁₂ to (H₂O)₁₃, by the means of about 16 searches of each. Without them, it's that of one molecule in the continuum, at 55.34 mol/L.", "properties": "Charges, spins and Wiberg's bond orders are of ωB97M-V's orbitals in SMD, in intrinsic atomic orbitals that are built on the free atoms' Hartree–Fock orbitals. The frontier levels are that calculation's too, where the lowest empty one is often a diffuse state, and the dipole is about the centre of mass.", "tests": "Of 464 species that were searched again with twice the starts, 13 came out over 14 kJ/mol lower with outer waters, which is 2.5 powers of ten in a constant, and 13 as much higher. The largest fall was 25 kJ/mol. Of 925 searches of outer waters on ions that had several, 1 ended over 25 kJ/mol above their middle one, or the lower of two. Such a stray is left out, but wouldn't be noticed in a complex with a ligand, which nearly always has only one. In 189 reactions with no outer waters, ωB97M-V/def2-QZVPPD was 2.9 kJ/mol from the main method on average (4.2% of their free energies' mean size). In 189 reactions with no outer waters, ωB97M-V by Psi4 was 0.9 kJ/mol from the main method on average (1.3% of their free energies' mean size).", "runs": "The runs below include those on rival forms, whose warnings needn't apply to the forms that are used."}, "results": [{"model": "with 12 outer waters", "equation": "[Cu(H₂O)₆]²⁺ + H₂P₂O₇²⁻ ⇌ [Cu(H₂P₂O₇)(H₂O)₅] + H₂O", "known_error": "Against 553 binding constants that were measured, or follow from measured constants, ωB97M-V's values with 12 outer waters were 2.5 powers of ten off on average (50% of their mean size), with a mean error of +1.8. The other methods' average misses were: PBE0-D3(BJ) 3.3, r²SCAN-D4 2.9, CCSD(T) 2.5 (on 131). Between like-charged cases that differ only in the ion or the ligand, the 2741 changes were off by 67% of their measured mean size, and 92% of the 1754 of a power of ten or more had the right sign. Within one oxidation state, the 2708 changes were off by 67% of their measured mean size, and 92% of the 1736 of a power of ten or more had the right sign. The check of ωB97M-V, whose marks were 2 powers of ten, 50% and 85%, was missed. For the 172 with a ligand that we class, like this one, as binding by two donors, the mean error was +2.3, with a standard deviation of 1.8. For the 77 with this case's charges, the mean error was +2.1, with a standard deviation of 2.1. For the 59 with this ion, the mean error was +2.8, with a standard deviation of 2.0. For the 2 with this ligand, the mean error was +4.5.", "scatter": "Independent searches of one solute's outer waters scatter by about 6 kJ/mol, which here is a standard deviation of about 1.3 in the value.", "log₁₀ K of binding": {"ωB97M-V": 4.0, "PBE0-D3(BJ)": 4.2, "r²SCAN-D4": 3.9}, "agreement": "The 3 methods agree in sign, and span 0.3, or 8% of ωB97M-V's value. They share the structures and the model of the water, whose errors aren't in that spread."}, {"model": "with no outer waters", "equation": "[Cu(H₂O)₆]²⁺ + H₂P₂O₇²⁻ ⇌ [Cu(H₂P₂O₇)(H₂O)₅] + H₂O", "known_error": "Against 553 binding constants that were measured, or follow from measured constants, ωB97M-V's values with no outer waters were 9.3 powers of ten off on average (185% of their mean size), with a mean error of +9.3. The other methods' average misses were: PBE0-D3(BJ) 10.0, r²SCAN-D4 10.1, LC-ωPBE-D3(BJ) 10.4, CCSD(T) 9.1 (on 188). Between like-charged cases that differ only in the ion or the ligand, the 2741 changes were off by 121% of their measured mean size, and 93% of the 1754 of a power of ten or more had the right sign. Within one oxidation state, the 2708 changes were off by 120% of their measured mean size, and 93% of the 1736 of a power of ten or more had the right sign. The check of ωB97M-V, whose marks were 2 powers of ten, 50% and 85%, was missed. For the 172 with a ligand that we class, like this one, as binding by two donors, the mean error was +9.8, with a standard deviation of 4.6. For the 77 with this case's charges, the mean error was +10.2, with a standard deviation of 3.4. For the 59 with this ion, the mean error was +9.6, with a standard deviation of 5.4. For the 2 with this ligand, the mean error was +19.2.", "log₁₀ K of binding": {"ωB97M-V": 12.1, "PBE0-D3(BJ)": 13.4, "r²SCAN-D4": 13.9, "LC-ωPBE-D3(BJ)": 12.9}, "agreement": "The 4 methods agree in sign, and span 1.8, or 15% of ωB97M-V's value. They share the structures and the model of the water, whose errors aren't in that spread.", "in_another_continuum": {"ωB97M-V in C-PCM": 18.5}}], "free_energy's_parts_kJ_per_mol": {"ωB97M-V energy in a vacuum": -1593.6, "ωB97M-V SMD solvation": 1489.3, "B3LYP-D4 nuclear motion, with spin and symmetry": 34.9, "total with no outer waters": -69.3, "ωB97M-V change to the model with outer waters": 46.4, "total with 12 outer waters": -22.9}, "species": [{"species": "[Cu(H₂O)₆]²⁺", "spin": "doublet", "spins_tried": ["doublet"], "ωB97M-V_⟨S²⟩": 0.751, "coordination_number": 6, "shape": "octahedral", "bonds_to_the_centre": [{"donor": "H₂O", "B3LYP-D4_lengths_Å": [2.022, 2.025, 2.027, 2.028, 2.302, 2.309], "ωB97M-V_bond_orders": [0.18, 0.18, 0.18, 0.18, 0.07, 0.07]}], "ωB97M-V_charges_e": {"Cu": 1.49, "H₂O, on average": 0.09}, "ωB97M-V_spin_on_the_centre": 0.81, "most_positive_proton": {"on": "O", "ωB97M-V_charge_e": 0.442, "B3LYP-D4_bond_length_Å": 0.973}, "ωB97M-V_levels_eV": {"highest filled": -11.1, "lowest empty": -1.126}, "ωB97M-V_dipole_D": 3.8, "ωB97M-V_SMD_solvation_energy_kJ_per_mol": -919.8, "B3LYP-D4_zero_point_energy_kJ_per_mol": 385.2, "B3LYP-D4_symmetric_stretch_of_the_bonds_to_the_centre_cm⁻¹": 373, "symmetry_number": 24, "searched": {"relaxations by the learned potential": 264, "constitutions ranked by DFT": 8, "forms that DFT began to relax": 6}, "other_forms": [{"form": "[Cu(H₂O)₅]²⁺", "spin": "doublet", "shape": "square pyramidal", "donors": {"H₂O": 5}, "free_energy_above_it_with_no_outer_waters_kJ_per_mol": {"ωB97M-V": 5.5, "PBE0-D3(BJ)": 2.9, "r²SCAN-D4": 5.8, "LC-ωPBE-D3(BJ)": -0.2}}, {"form": "[Cu(H₂O)₄]²⁺", "spin": "doublet", "shape": "square planar", "donors": {"H₂O": 4}, "free_energy_above_it_with_no_outer_waters_kJ_per_mol": {"ωB97M-V": 33.1, "PBE0-D3(BJ)": 29.0, "r²SCAN-D4": 35.6, "LC-ωPBE-D3(BJ)": 23.6}}], "its_clusters_with_outer_waters": [{"hydrogen_bonds_given_to_the_outer_waters": 12, "hydrogen_bonds_taken_from_them": 5, "ωB97M-V_charge_on_them_e": 0.58, "B3LYP-D4_bonds_to_the_centre_Å": {"H₂O": [2.018, 2.023, 2.03, 2.035, 2.403, 2.435]}, "ωB97M-V_chemical_potential_less_that_with_no_outer_waters_kJ_per_mol": -25.5}, {"hydrogen_bonds_given_to_the_outer_waters": 12, "hydrogen_bonds_taken_from_them": 4, "ωB97M-V_charge_on_them_e": 0.6, "B3LYP-D4_bonds_to_the_centre_Å": {"H₂O": [1.963, 1.994, 2.066, 2.082, 2.33, 2.508]}, "ωB97M-V_chemical_potential_less_that_with_no_outer_waters_kJ_per_mol": -27.8}, {"hydrogen_bonds_given_to_the_outer_waters": 12, "hydrogen_bonds_taken_from_them": 4, "ωB97M-V_charge_on_them_e": 0.62, "B3LYP-D4_bonds_to_the_centre_Å": {"H₂O": [2.004, 2.019, 2.022, 2.033, 2.425, 2.428]}, "ωB97M-V_chemical_potential_less_that_with_no_outer_waters_kJ_per_mol": -25.9}]}, {"species": "H₂P₂O₇²⁻", "spin": "singlet", "the_ligands'_movable_protons_are_on": {"phosphoryl O": 2}, "most_positive_proton": {"on": "O", "ωB97M-V_charge_e": 0.428, "B3LYP-D4_bond_length_Å": 0.972}, "ωB97M-V_most_negative_donor's_charge_e": -1.14, "ωB97M-V_levels_eV": {"highest filled": -9.952, "lowest empty": 0.912}, "ωB97M-V_dipole_D": 10.64, "ωB97M-V_SMD_solvation_energy_kJ_per_mol": -898.4, "B3LYP-D4_zero_point_energy_kJ_per_mol": 131.8, "symmetry_number": 2, "searched": {"relaxations by the learned potential": 440, "constitutions ranked by DFT": 2, "forms that DFT began to relax": 4}, "other_forms": [{"form": "H₂P₂O₇²⁻", "spin": "singlet", "the_ligands'_movable_protons_are_on": {"phosphoryl O": 2}, "conformation": "closed by a hydrogen bond from an acidic OH to another of its oxygens", "free_energy_above_it_with_no_outer_waters_kJ_per_mol": {"ωB97M-V": -12.5, "PBE0-D3(BJ)": -14.8, "r²SCAN-D4": -15.2, "LC-ωPBE-D3(BJ)": -12.5}}], "forms_compared_with_outer_waters": {"about": "Each is from its own search, and as DFT left it. Their free energies are by ωB97M-V and the learned potential's vibrations, and are unsure by about 10 kJ/mol. ", "forms": [{"form": "H₂P₂O₇²⁻", "spin": "singlet", "the_ligands'_movable_protons_are_on": {"phosphoryl O": 2}, "free_energy_kJ_per_mol": 0}, {"form": "H₂P₂O₇²⁻", "spin": "singlet", "the_ligands'_movable_protons_are_on": {"phosphoryl O": 2}, "conformation": "closed by a hydrogen bond from an acidic OH to another of its oxygens", "free_energy_kJ_per_mol": 14}]}, "its_clusters_with_outer_waters": [{"hydrogen_bonds_given_to_the_outer_waters": 2, "hydrogen_bonds_taken_from_them": 11, "ωB97M-V_charge_on_them_e": -0.43, "ωB97M-V_chemical_potential_less_that_with_no_outer_waters_kJ_per_mol": -61.5}, {"hydrogen_bonds_given_to_the_outer_waters": 2, "hydrogen_bonds_taken_from_them": 11, "ωB97M-V_charge_on_them_e": -0.42, "ωB97M-V_chemical_potential_less_that_with_no_outer_waters_kJ_per_mol": -47.9}, {"hydrogen_bonds_given_to_the_outer_waters": 2, "hydrogen_bonds_taken_from_them": 12, "ωB97M-V_charge_on_them_e": -0.45, "ωB97M-V_chemical_potential_less_that_with_no_outer_waters_kJ_per_mol": -57.3}]}, {"species": "[Cu(H₂P₂O₇)(H₂O)₅]", "spin": "doublet", "spins_tried": ["doublet"], "ωB97M-V_⟨S²⟩": 0.751, "coordination_number": 6, "shape": "octahedral", "opposite_each_other": ["H₂O and H₂O", "H₂O and H₂O", "H₂O and phosphoryl O of H₂P₂O₇"], "bonds_to_the_centre": [{"donor": "phosphoryl O of H₂P₂O₇", "B3LYP-D4_lengths_Å": [1.972], "ωB97M-V_bond_orders": [0.22]}, {"donor": "H₂O", "B3LYP-D4_lengths_Å": [2.035, 2.038, 2.041, 2.327, 2.398], "ωB97M-V_bond_orders": [0.18, 0.17, 0.18, 0.07, 0.06]}], "ωB97M-V_charges_e": {"Cu": 1.45, "H₂P₂O₇": -1.63, "H₂O, on average": 0.04}, "ωB97M-V_spin_on_the_centre": 0.79, "the_ligands'_movable_protons_are_on": {"phosphoryl O": 2}, "most_positive_proton": {"on": "O", "ωB97M-V_charge_e": 0.439, "B3LYP-D4_bond_length_Å": 0.972}, "ωB97M-V_levels_eV": {"highest filled": -10.624, "lowest empty": -0.758}, "ωB97M-V_dipole_D": 27.74, "ωB97M-V_SMD_solvation_energy_kJ_per_mol": -298.2, "B3LYP-D4_zero_point_energy_kJ_per_mol": 463.7, "symmetry_number": 4, "searched": {"relaxations by the learned potential": 264, "constitutions ranked by DFT": 32, "forms that DFT began to relax": 9}, "other_forms": [{"form": "[Cu(H₂P₂O₇)(H₂O)₃]", "spin": "doublet", "shape": "square pyramidal", "donors": {"phosphoryl O of H₂P₂O₇": 2, "H₂O": 3}, "the_ligands'_movable_protons_are_on": {"phosphoryl O": 2}, "free_energy_above_it_with_no_outer_waters_kJ_per_mol": {"ωB97M-V": -13.2, "PBE0-D3(BJ)": -14.0, "r²SCAN-D4": -9.5, "LC-ωPBE-D3(BJ)": -21.3}}, {"form": "[Cu(H₂P₂O₇)(H₂O)₄]", "spin": "doublet", "shape": "square pyramidal", "donors": {"phosphoryl O of H₂P₂O₇": 1, "H₂O": 4}, "the_ligands'_movable_protons_are_on": {"phosphoryl O": 2}, "free_energy_above_it_with_no_outer_waters_kJ_per_mol": {"ωB97M-V": 1.8, "PBE0-D3(BJ)": -2.8, "r²SCAN-D4": -0.2, "LC-ωPBE-D3(BJ)": -3.8}}], "B3LYP-D4_harmonic_wavenumbers_cm⁻¹": "22 33 53 59 68 70 86 96 111 117 129 139 142 163 170 179 186 196 211 225 246 286 290 309 313 316 334 346 366 374 383 395 408 413 437 442 456 479 499 502 527 556 640 659 668 686 751 824 872 906 931 945 982 1021 1052 1079 1202 1241 1577 1578 1593 1602 1614 3166 3326 3472 3730 3735 3737 3762 3782 3784 3813 3822 3840", "B3LYP-D4_atoms_Å": "Cu 0.000 0.000 0.000; O -1.243 0.561 1.425; P -1.481 2.005 1.827; O -1.486 3.019 0.739; O -2.862 2.103 2.611; O -0.377 2.392 2.928; P 0.530 1.442 3.909; O -0.513 0.334 4.418; O 0.923 2.280 5.066; O 1.587 0.791 3.058; O 1.015 -1.155 1.332; O -1.495 -1.676 -0.612; O 1.639 1.687 0.467; O -0.791 1.350 -1.311; O 1.235 -0.665 -1.478; H 1.797 1.502 1.421; H -2.196 -1.768 0.052; H 1.598 -1.548 -1.297; H 1.246 -0.534 2.081; H -1.579 1.003 -1.761; H -1.113 2.099 -0.744; H -0.722 -0.345 3.752; H 0.443 -1.837 1.720; H -2.943 1.511 3.381; H -1.099 -2.559 -0.677; H 0.802 -0.733 -2.346; H 2.464 1.445 0.021", "forms_compared_with_outer_waters": {"about": "Each is from its own search, and as DFT left it. Their free energies are by ωB97M-V and the learned potential's vibrations, and are unsure by about 10 kJ/mol. ", "forms": [{"form": "[Cu(H₂P₂O₇)(H₂O)₅]", "spin": "doublet", "shape": "octahedral", "donors": {"phosphoryl O of H₂P₂O₇": 1, "H₂O": 5}, "the_ligands'_movable_protons_are_on": {"phosphoryl O": 2}, "free_energy_kJ_per_mol": 0}, {"form": "[Cu(H₂P₂O₇)(H₂O)₃]", "spin": "doublet", "shape": "square pyramidal", "donors": {"phosphoryl O of H₂P₂O₇": 2, "H₂O": 3}, "the_ligands'_movable_protons_are_on": {"phosphoryl O": 2}, "free_energy_kJ_per_mol": 21}]}, "its_clusters_with_outer_waters": [{"hydrogen_bonds_given_to_the_outer_waters": 9, "hydrogen_bonds_taken_from_them": 6, "ωB97M-V_charge_on_them_e": 0.35, "B3LYP-D4_bonds_to_the_centre_Å": {"phosphoryl O of H₂P₂O₇": [1.957], "H₂O": [2.002, 2.062, 2.081, 2.361, 2.443]}, "ωB97M-V_chemical_potential_less_that_with_no_outer_waters_kJ_per_mol": -44.5}], "the_first_cluster's_B3LYP-D4_atoms_Å": "Cu 0.000 0.000 0.000; O -1.270 0.526 1.393; P -1.403 1.916 1.975; O -1.362 3.056 1.004; O -2.698 1.901 2.867; O -0.205 2.165 3.014; P 0.625 1.195 4.021; O -0.424 0.130 4.534; O 0.999 2.080 5.172; O 1.724 0.555 3.222; O 0.932 -1.246 1.382; O -1.545 -1.701 -0.542; O 1.857 1.484 0.565; O -0.732 1.490 -1.222; O 1.134 -0.572 -1.548; H 1.893 1.374 1.537; H -2.115 -1.914 0.232; H 1.644 -1.386 -1.386; H 1.339 -0.628 2.048; H -1.516 1.124 -1.700; H -1.063 2.191 -0.613; H -0.584 -0.690 3.974; H 0.245 -1.711 1.928; H -2.792 2.713 3.522; H -1.031 -2.516 -0.758; H 0.631 -0.702 -2.402; H 2.629 0.964 0.247; O -1.209 3.084 6.492; H -0.909 3.823 7.043; H -0.389 2.731 6.068; O 1.140 4.770 4.415; H 1.138 3.821 4.679; H 1.992 4.904 3.974; O -1.073 5.314 2.805; H -0.249 5.116 3.310; H -1.100 4.646 2.089; O 2.513 -2.656 -0.253; H 2.039 -2.294 0.536; H 3.114 -3.347 0.065; O -2.801 3.889 4.419; H -2.244 3.633 5.199; H -2.234 4.514 3.898; O -0.227 -0.757 -3.834; H -0.271 -1.647 -4.214; H -1.142 -0.563 -3.521; O -0.891 -2.091 3.155; H -1.767 -2.161 2.687; H -0.787 -2.902 3.674; O -2.517 -0.125 -2.475; H -2.347 -0.806 -1.773; H -3.468 -0.129 -2.657; O 4.036 -0.162 -0.140; H 3.622 -1.043 -0.246; H 4.418 0.036 -1.008; O 0.060 -3.861 -1.090; H 0.960 -3.530 -0.876; H 0.096 -4.093 -2.030; O -3.129 -2.154 1.680; H -3.722 -1.391 1.918; H -3.686 -2.947 1.710; O -4.638 -0.035 2.407; H -3.992 0.686 2.578; H -5.198 0.296 1.688"}], "run_times": ["a search by a learned potential (OrbMol-v2, with a cheap continuum), with single points by B3LYP-D4 in C-PCM water in PySCF, 2 runs (3 to 19 atoms): 18 to 197 s each on 8 vCPUs (AMD EPYC).", "relaxation of the likeliest forms by B3LYP-D4 in C-PCM water, in PySCF, 3 runs (11 to 19 atoms): 53 to 597 s each on 8 vCPUs (AMD EPYC).", "a search by a learned potential (OrbMol-v2, with a cheap continuum), with single points and forces by B3LYP-D4 in C-PCM water in PySCF (19 atoms): 230 s on 8 vCPUs (AMD EPYC).", "relaxation of the likeliest forms by B3LYP-D4 in C-PCM water, in PySCF (3 atoms): 17 s on 4 vCPUs (AMD EPYC).", "vibrations by B3LYP-D4 in C-PCM water, in PySCF (3 atoms): 5 s on 4 vCPUs (AMD EPYC).", "def2-TZVPD single points in PySCF, in four functionals in SMD water, and in ωB97M-V also in C-PCM and a vacuum, 9 runs (3 to 21 atoms): 11 to 1,492 s each on 4 vCPUs (AMD EPYC).", "vibrations by B3LYP-D4 in C-PCM water, in PySCF, 6 runs (11 to 21 atoms): 98 to 1,076 s each on 16 vCPUs (AMD EPYC, Intel Xeon).", "a search of outer waters by a learned potential (OrbMol-v2, with a cheap continuum), 11 runs (47 to 63 atoms): 605 to 1,319 s each on 32 vCPUs (AMD EPYC, Intel Xeon).", "relaxation with outer waters by B3LYP-D4 in C-PCM water, in PySCF, 9 runs (47 to 55 atoms): 502 to 1,263 s each on 16 vCPUs (AMD EPYC).", "vibrations with outer waters by B3LYP-D4 in C-PCM water, in PySCF, 22 runs (47 to 63 atoms): 1,202 to 3,513 s each on 32 vCPUs (AMD EPYC, Intel Xeon).", "def2-TZVPD single points in PySCF, in three functionals in SMD water, 9 runs (47 to 55 atoms): 880 to 1,498 s each on 16 vCPUs (AMD EPYC, Intel Xeon).", "a search by a learned potential (OrbMol-v2, with a cheap continuum), with single points by B3LYP-D4 in C-PCM water in PySCF (11 atoms): 107 s on 16 vCPUs (AMD EPYC).", "a search by a learned potential (OrbMol-v2, with a cheap continuum), with single points and forces by B3LYP-D4 in C-PCM water in PySCF, 2 runs (11 to 27 atoms): 88 to 1,277 s each on 16 vCPUs (AMD EPYC).", "relaxation of the likeliest forms by B3LYP-D4 in C-PCM water, in PySCF (27 atoms): 1,840 s on 16 vCPUs (AMD EPYC).", "def2-TZVPD single points in PySCF, in four functionals in SMD water, and in ωB97M-V also in C-PCM and a vacuum, 3 runs (24 to 27 atoms): 1,119 to 1,393 s each on 8 vCPUs (AMD EPYC, Intel Xeon).", "vibrations by B3LYP-D4 in C-PCM water, in PySCF, 2 runs (24 to 27 atoms): 696 to 1,110 s each on 32 vCPUs (AMD EPYC, Intel Xeon).", "relaxation with outer waters by B3LYP-D4 in C-PCM water, in PySCF, 2 runs (57 to 63 atoms): 1,358 to 1,698 s each on 32 vCPUs (AMD EPYC).", "def2-TZVPD single points in PySCF, in three functionals in SMD water, 2 runs (57 to 63 atoms): 1,381 to 5,449 s each on 32 vCPUs (Intel Xeon)."]}